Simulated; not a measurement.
{"formula": "C12H16N2OS", "space_group": "P-1", "property": "relaxed structure and formation energy", "method": {"name": "r²SCAN+rVV10", "program": "dft", "known_error": "On molecular and organic crystals with hydrogen in our tests, none with a Hubbard U, it put 14 formation energies 0.1 eV per atom below their measured enthalpies, and made volumes 5% too small, on average. Its competing phases and elements may have used any of our builds. Put on one zero, their energies agreed within 0.13 meV per atom in nine of ten, but about one magnetic run in fifty ended in another state."}, "notes": ["The hull is built from a list of measured and predicted phases of these elements, in the same method. Most of those were relaxed by a learned potential and then loosely by DFT, which in a few left the potential's cell as it was.", "The formation energy leaves out zero-point energy, which matters with so much hydrogen, and in our tests those of compounds rich in N–H bonds lay 0.06 to 0.19 eV per atom below their measured enthalpies.", "The cohesive energy is relative to free atoms, and not to free molecules.", "An organic compound can lie far above the hull and still keep, since its bonds change only over high barriers.", "The groups are judged by their atoms' distances, and leave out bonds to metals.", "A label such as C1 counts that element's sites, in the structure's order.", "The formation energy is relative to graphite, H₂ molecules, O₂ molecules, N₂ molecules and orthorhombic S₈.", "Our list of phases has no other structure of this formula, so none was compared.", "In a crystal of molecules, the gap in r²SCAN+rVV10 was typically 35 to 45% narrower than by G₀W₀ in our tests."], "values": {"formation_energy_eV_per_atom": -0.164, "energy_above_hull_meV_per_atom": 125, "cohesive_energy_eV_per_atom": 4.71, "band_gap_eV": 3.3, "gap_is_direct": false, "least_direct_gap_eV": 3.33, "density_g_per_cm3": 1.35, "volume_Å3_per_atom": 9.11, "magnetic_order": "none", "covalent_groups_of_non_metals_per_formula_unit": {"C12H16N2OS": 1}, "dimensions_of_bonding": 0, "is_polar": false, "nearest_neighbours_Å": {"H–N": 1.02, "C–H": 1.08, "C–O": 1.22, "C–N": 1.33, "C–C": 1.39, "C–S": 1.68}, "neighbours": {"C1": "1 O at 1.22 Å, 1 N at 1.38 Å and 1 C at 1.51 Å", "C2": "2 N at 1.33 and 1.38 Å (117° apart) and 1 S at 1.68 Å", "C3": "2 H at 1.10 Å (105° apart) and 2 C at 1.51 and 1.52 Å (C–C–C 112°)", "C4, C7 and C8": "3 H at 1.09 to 1.10 Å and 1 C at 1.50 to 1.52 Å", "C5, C6 and C12": "1 H at 1.08 to 1.09 Å and 2 C at 1.39 to 1.40 Å (C–C–C 120 to 121°)", "C9 and C10": "3 C at 1.39 to 1.50 Å", "C11": "2 C at 1.40 Å and 1 N at 1.43 Å", "H1": "1 N at 1.03 Å, facing 1 S at 2.38 Å (N–H···S 159°)", "H2, H3, H4, H5, H6, H7, H9, H10, H11, H12, H13, H14, H15 and H16": "1 C at 1.08 to 1.10 Å", "H8": "1 N at 1.02 Å, facing 1 O at 1.85 Å (N–H···O 134°)", "O": "1 C at 1.22 Å", "N1 and N2": "1 H at 1.02 to 1.03 Å and 2 C at 1.33 to 1.43 Å (C–N–C 123 to 128°)", "S": "1 C at 1.68 Å"}, "lowest_mixture_of_other_formulas": [{"formula": "(NH4)2S", "space_group": "Fm-3m", "share_of_atoms": 0.344, "formation_energy_eV_per_atom": -0.377, "structure_is_from": "OQMD"}, {"formula": "C", "share_of_atoms": 0.328}, {"formula": "CH4", "space_group": "I-43m", "share_of_atoms": 0.234, "formation_energy_eV_per_atom": -0.258, "structure_is_from": "the Materials Project"}, {"formula": "H2O", "space_group": "R-3", "share_of_atoms": 0.094, "formation_energy_eV_per_atom": -1.067, "structure_is_from": "the Materials Project"}], "energy_above_that_mixture_meV_per_atom": 125}, "structure": {"cell": {"a": 7.596, "b": 8.307, "c": 10.078, "alpha": 103.11, "beta": 89.8, "gamma": 109.31}, "sites": [["C", "2i", 0.0381, 0.3232, 0.3514], ["C", "2i", 0.1633, 0.9908, 0.7044], ["C", "2i", 0.2086, 0.446, 0.4424], ["C", "2i", 0.2184, 0.2069, 0.0477], ["C", "2i", 0.2431, 0.7574, 0.1022], ["C", "2i", 0.2579, 0.6385, 0.9849], ["C", "2i", 0.2833, 0.6236, 0.4079], ["C", "2i", 0.3876, 0.014, 0.302], ["C", "2i", 0.402, 0.8892, 0.173], ["C", "2i", 0.4058, 0.2184, 0.9959], ["C", "2i", 0.4242, 0.1016, 0.8773], ["C", "2i", 0.432, 0.6513, 0.9361], ["H", "2i", 0.0505, 0.1311, 0.4445], ["H", "2i", 0.1082, 0.7462, 0.1431], ["H", "2i", 0.1174, 0.1947, 0.966], ["H", "2i", 0.1341, 0.5361, 0.9305], ["H", "2i", 0.1611, 0.0921, 0.0908], ["H", "2i", 0.1702, 0.4585, 0.5484], ["H", "2i", 0.1751, 0.6836, 0.41], ["H", "2i", 0.2243, 0.8414, 0.8158], ["H", "2i", 0.2287, 0.3247, 0.1259], ["H", "2i", 0.2433, 0.9808, 0.3296], ["H", "2i", 0.3146, 0.3819, 0.435], ["H", "2i", 0.3338, 0.6125, 0.306], ["H", "2i", 0.3998, 0.7117, 0.4803], ["H", "2i", 0.4428, 0.5559, 0.8457], ["H", "2i", 0.4368, 0.1498, 0.2913], ["H", "2i", 0.4737, 0.0088, 0.3866], ["O", "2i", 0.0449, 0.6302, 0.7283], ["N", "2i", 0.0168, 0.847, 0.6342], ["N", "2i", 0.2611, 0.9671, 0.8035], ["S", "2i", 0.2047, 0.184, 0.6627]], "relaxed_in": "r²SCAN+rVV10", "before_relaxation": {"source": "a measured one from the Crystallography Open Database", "space_group": "P-1", "cell": {"a": 7.807, "b": 8.477, "c": 10.143, "alpha": 103.78, "beta": 90.34, "gamma": 109.93}, "sites": [["C", "2i", 0.0388, 0.3192, 0.3522], ["C", "2i", 0.1665, 0.9914, 0.7026], ["C", "2i", 0.2107, 0.4413, 0.4414], ["C", "2i", 0.2244, 0.2087, 0.0418], ["C", "2i", 0.2481, 0.759, 0.0973], ["C", "2i", 0.2617, 0.6413, 0.9815], ["C", "2i", 0.2853, 0.6145, 0.4054], ["C", "2i", 0.391, 0.0156, 0.2996], ["C", "2i", 0.4044, 0.8906, 0.1719], ["C", "2i", 0.4084, 0.2192, 0.993], ["C", "2i", 0.4259, 0.1031, 0.8756], ["C", "2i", 0.4317, 0.6516, 0.9366], ["H", "2i", 0.037, 0.134, 0.434], ["H", "2i", 0.1309, 0.7508, 0.127], ["H", "2i", 0.1414, 0.2013, 0.9659], ["H", "2i", 0.1543, 0.5529, 0.9322], ["H", "2i", 0.1741, 0.1054, 0.0766], ["H", "2i", 0.1838, 0.4612, 0.538], ["H", "2i", 0.1927, 0.6697, 0.4161], ["H", "2i", 0.231, 0.866, 0.81], ["H", "2i", 0.2378, 0.3126, 0.1148], ["H", "2i", 0.2624, 0.9883, 0.318], ["H", "2i", 0.3052, 0.3867, 0.4313], ["H", "2i", 0.3158, 0.5959, 0.3107], ["H", "2i", 0.3956, 0.6898, 0.4662], ["H", "2i", 0.4395, 0.5696, 0.8569], ["H", "2i", 0.4406, 0.134, 0.2884], ["H", "2i", 0.4611, 0.0064, 0.376], ["O", "2i", 0.043, 0.6364, 0.7263], ["N", "2i", 0.018, 0.8485, 0.6324], ["N", "2i", 0.2639, 0.9679, 0.7996], ["S", "2i", 0.2084, 0.1806, 0.6621]]}}, "measured": ["Measured at 100 K: a = 7.807 Å, b = 8.477 Å, c = 10.143 Å, α = 103.78°, β = 90.34° and γ = 109.93° (Yusof et al., Acta Crystallographica E, 2012; COD 2234317). The relaxed volume is 4.5% smaller. In the measured cell, the relaxed fractional coordinates put every atom but H within 0.09 Å of its measured place, and every H within 0.25 Å. A measured place of H is often rough, above all where it was found with X-rays, which hardly see H and put it too near the atom that it is bonded to."], "notes_on_the_results": {"notes": ["DFT reaches this structure both by itself and after a learned potential has taken the relaxation's first steps. No distortion of lower symmetry was looked for, except any that an order of spins or orbitals brings, so the crystal may be unstable against one.", "The strongest bonds, judged by their lengths, form separate C₁₂H₁₆ON₂S groups, and the shortest contact between those is H–H at 2.28 Å. Between atoms other than H it is C–O at 3.03 Å.", "No moments survive from a start with parallel spins.", "The band gap is indirect, from the zone-boundary point k = (0, 0.5, 0) to the zone-boundary point k = (0, 0, 0.5). The least direct gap lies at the zone-boundary point k = (0, 0, 0.5). Here k is in the reciprocal axes of the conventional cell."]}, "run_times": {"relaxation_and_ground_state": ["The learned potential PET-MAD, first guess at the structure, which DFT may not use (64 atoms): 47 s on 4 vCPUs (AMD EPYC).", "r²SCAN+rVV10 single point, 2 runs (64 atoms, 18 k-points, spin-polarised): 11 to 14 s each on 16 vCPUs (AMD EPYC).", "r²SCAN+rVV10 relaxation, 4 runs (64 atoms): from 12 s (18 k-points, 2 steps) to 23 s (12 k-points, 13 steps) on 16 vCPUs (AMD EPYC), summing to 76 s.", "r²SCAN+rVV10 single point with band energies, 2 runs (64 atoms, 18 k-points): 12 s (bands at 29 k-points) and 21 s (bands at 95 k-points) on 16 vCPUs (AMD EPYC).", "Together these used 39 vCPU-minutes."]}}